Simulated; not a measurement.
{"formula": "Li2HgGeSe4", "space_group": "I-42m", "property": "band gap", "method": {"name": "HSE06, without phonons or spin–orbit coupling, but for the values that name the coupling", "program": "dft", "known_error": "In our tests on 150 semiconductors to which it gave 1 to 4 eV, HSE06 missed the measured gap by 0.3 eV on average, and was up to about 1 eV too narrow in ionic ones."}, "notes": ["The change that spin–orbit coupling makes to the gap is from HSE06 made self-consistent with it.", "In our tests on 16 gaps under 4 eV, HSE06 with the coupling was 0.2 eV narrower than measured on average, and it can be 1 eV narrower in an ionic crystal."], "values": {"band_gap_eV": 1.93, "gap_type": "direct", "valence_top_at": "Γ", "conduction_bottom_at": "Γ", "least_direct_gap_eV": 1.93, "band_gap_with_spin_orbit_eV": 1.79, "least_direct_gap_with_spin_orbit_eV": 1.79}, "measured": ["Measured on Li2HgGeSe4 (orthorhombic, Pmn21): band gap 2.27 eV."], "structure": {"cell": {"a": 5.803, "c": 11.484}, "sites": [["Li", "4d", 0, 0.5, 0.25], ["Hg", "2a", 0, 0, 0], ["Ge", "2b", 0, 0, 0.5], ["Se", "8i", 0.2258, 0.2258, 0.3725]], "relaxed_in": "r²SCAN+rVV10", "starting_structure": "a calculated one, made by putting other elements into a structure from the Materials Project or the Crystallography Open Database and relaxing it with the learned potential PET-OMat"}, "ground_state": {"method": "r²SCAN+rVV10", "program": "dft", "energy_above_hull_meV_per_atom": 0, "band_gap_eV": 1.39, "band_gap_with_spin_orbit_eV": 1.27, "magnetic_order": "none"}, "run_times": {"this_property": ["HSE06 single point with band energies (8 atoms, 75 k-points, bands at 5 k-points): 22 s on 16 vCPUs (AMD EPYC).", "HSE06 single point with band energies (8 atoms, 16 k-points, bands at 1 k-point): 8 s on 16 vCPUs (AMD EPYC).", "HSE06+SOC single point with band energies (8 atoms, 16 k-points, bands at 1 k-point): 34 s on 16 vCPUs (AMD EPYC).", "Together these used 17 vCPU-minutes."]}}